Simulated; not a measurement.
{"formula": "BaScBSe4", "space_group": "P2_1/m", "property": "effective masses", "method": {"name": "r²SCAN without spin–orbit coupling or phonons, as the bare bands' conductivity masses, averaged over each edge's carriers at 300 K", "program": "The DFT code and BoltzTraP2 26.3.1", "known_error": "In our tests against HSE06 with spin–orbit coupling, r²SCAN's mean masses were 8% off for the electrons of 12 semiconductors and 13% off for the holes of nine, which were mostly too light."}, "notes": ["A carrier's mass is the harmonic mean over directions.", "The distance to the next band is the least at one k-point, among the states within 0.1 eV of the edge.", "Coordinates of k are in the reciprocal axes of the conventional cell.", "The remaining notes are on the crystal's structure and ground state.", "The gap in r²SCAN is typically 20 to 30% too narrow, by our tests."], "values": {"electron_mass_mₑ": 1.3, "electron_masses_by_direction_mₑ": {"along b": 0.83, "along [10−1]": 1.5, "at 18° from [101]": 2.8}, "electron_density_of_states_mass_mₑ": 1.9, "effective_density_of_conduction_states_at_300_K_per_cm3": 6.4e+19, "conduction_bottom_at": "near k = (0.4, 0, −0.07)", "distance_to_the_next_conduction_band_eV": 0.28, "hole_mass_mₑ": 0.7, "hole_masses_by_direction_mₑ": {"along b": 0.28, "at 6° from the normal to the ab plane": 2.0, "at 6° from a": 4.2}, "hole_density_of_states_mass_mₑ": 1.2, "effective_density_of_valence_states_at_300_K_per_cm3": 3.3e+19, "valence_top_at": "Γ", "distance_to_the_next_valence_band_eV": 0.62}, "structure": {"cell": {"a": 6.288, "b": 6.702, "c": 8.496, "beta": 108.19}, "sites": [["Ba", "2e", 0.2374, 0.25, 0.4339], ["Sc", "2e", 0.2676, 0.25, 0.9458], ["B", "2e", 0.7139, 0.25, 0.8271], ["Se", "2e", 0.9008, 0.25, 0.6615], ["Se", "2e", 0.9251, 0.25, 0.0651], ["Se", "4f", 0.4979, 0.506, 0.2108]], "relaxed_in": "r²SCAN", "starting_structure": "a calculated one from the Alexandria database"}, "ground_state": {"method": "r²SCAN", "program": "dft", "energy_above_hull_meV_per_atom": 85, "magnetic_order": "none"}, "run_times": {"this_property": ["r²SCAN single point with band energies, 6 runs (14 atoms, 30 k-points): from 10 s (bands at 50 k-points) to 27 s (bands at 320 k-points) on 16 vCPUs (AMD EPYC), summing to 2.2 min.", "r²SCAN single point with band energies (14 atoms, 30 k-points, bands at 1 k-point): 8 s on 4 vCPUs (AMD EPYC).", "BoltzTraP2, band interpolation and Boltzmann transport (14 atoms, 4 bands, 761 irreducible k-points): 19 s on 4 vCPUs (AMD EPYC).", "Together these used 37 vCPU-minutes."]}}